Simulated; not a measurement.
{"formula": "Cs2LiY(BH4)6", "space_group": "Fm-3", "property": "Seebeck coefficient against doping and temperature", "of": {"carriers": "holes"}, "method": {"name": "Boltzmann equation at a constant relaxation time, on r²SCAN's bands with spin–orbit coupling", "program": "The DFT code and BoltzTraP2 26.3.1", "known_error": "In our only tests with gaps over 1 eV in r²SCAN, on three oxides and TiCoSb, whose gaps reach 2.2 eV, it fell short of all 14 measured coefficients, typically by a third."}, "notes": ["BoltzTraP2 interpolated the bands from 52 k-points that symmetry leaves distinct, and misses further points near the edges by about 2 meV.", "Each mass is that of one parabolic band with as many holes and the same conductivity or Seebeck coefficient.", "While one sign of carrier conducts, the coefficient depends on how the relaxation time changes with energy, and not on its length. The second set of values has scattering in proportion to the density of states, which in doped crystals missed measurements by more, nearly always falling short, and sometimes had the wrong sign.", "Doping only moves the Fermi level in the static crystal's bands, which is crude at 10²¹ per cm³. Phonon drag and polarons are left out, and whether the crystal can be so doped or so heated isn't calculated.", "The remaining notes are on the crystal's structure and ground state.", "The gap in r²SCAN is typically 20 to 30% too narrow, by our tests."], "caution": "Some of these results are doubtful; see the notes after them.", "values": {"net_doping_per_cm3": [1e+18, 1e+19, 1e+20, 1e+21], "seebeck_coefficient_microvolt_per_K": {"300 K": [682, 484, 289, 117], "600 K": [773, 574, 377, 189], "900 K": [824, 626, 428, 235]}, "seebeck_coefficient_with_scattering_by_density_of_states_microvolt_per_K": {"300 K": [616, 419, 229, 68], "600 K": [707, 509, 312, 127], "900 K": [765, 566, 369, 179]}, "conductivity_over_relaxation_time_1e18_per_ohm_m_s": {"300 K": [0.013, 0.13, 1.3, 13], "600 K": [0.012, 0.12, 1.1, 11], "900 K": [0.0096, 0.096, 0.95, 9.0]}, "fermi_level_below_the_valence_band_top_eV": {"300 K": [-0.14, -0.08, -0.01, 0.08], "600 K": [-0.33, -0.22, -0.09, 0.04], "900 K": [-0.56, -0.38, -0.2, -0.01]}, "conductivity_mass_in_electron_masses": {"300 K": [2.1, 2.1, 2.1, 2.2], "600 K": [2.4, 2.4, 2.5, 2.6], "900 K": [2.9, 3.0, 3.0, 3.1]}, "seebeck_mass_in_electron_masses": {"300 K": [4.3, 4.3, 4.3, 4.4], "600 K": [4.3, 4.3, 4.3, 4.3], "900 K": [4.3, 4.3, 4.3, 4.3]}, "highest_power_factor_over_relaxation_time_1e10_W_per_m_K2_s": {"300 K": 18, "600 K": 38, "900 K": 50}, "doping_at_that_power_factor_per_cm3": {"300 K": 7e+20, "600 K": 1e+21, "900 K": 1e+21}, "seebeck_coefficient_at_that_power_factor_microvolt_per_K": {"300 K": 136, "600 K": 189, "900 K": 235}, "gap_of_these_bands_eV": 5.42}, "structure": {"cell": {"a": 11.099}, "sites": [["Cs", "8c", 0.25, 0.25, 0.25], ["Li", "4a", 0, 0, 0], ["Y", "4b", 0.5, 0.5, 0.5], ["B", "24e", 0.2507, 0, 0], ["H", "48h", 0, 0.0911, 0.1909], ["H", "48h", 0, 0.1851, 0.4092]], "relaxed_in": "r²SCAN", "starting_structure": "a calculated one from the Materials Cloud three-dimensional crystals database, as copied in the data set Massive Atomic Diversity"}, "ground_state": {"method": "r²SCAN", "program": "dft", "energy_above_hull_meV_per_atom": 0, "magnetic_order": "none"}, "notes_on_the_results": {"notes": ["The bands have a gap of 5.42 eV, against a gap of 5.44 eV without spin–orbit coupling.", "Within 0.3 eV of their top, the valence bands have maxima at Γ (one valley, shared by 2 bands), at Γ (one valley, 0.02 eV lower) and at Γ (one valley, shared by 3 bands, 0.21 eV lower).", "The highest power factor is sought among the dopings of 10¹⁷ to 10²¹ per cm³ that give the coefficient the carriers' own sign, and leave the Fermi level within 0.5 eV of the gap. At 600 and 900 K it is still rising at one of those limits."]}, "run_times": {"this_property": ["r²SCAN+SOC single point with band energies, 2 runs (34 atoms, 3×3×3 k-mesh): 8 s (bands at 11 k-points) and 25 s (bands at 69 k-points) on 16 vCPUs (Intel Xeon).", "BoltzTraP2, band interpolation and Boltzmann transport (34 atoms, 16 bands, 52 irreducible k-points): 5 s on 4 vCPUs (Intel Xeon).", "BoltzTraP2, band interpolation and search for valleys (34 atoms, 16 bands, 52 irreducible k-points): 2 s on 4 vCPUs (Intel Xeon).", "Together these used 9.3 vCPU-minutes."]}}